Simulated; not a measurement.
{"formula": "MnTe2O5", "space_group": "Pbcn", "property": "electronic permittivity and Born charges", "method": {"name": "HSE06 perturbation theory, with the ions held, on the structure from r²SCAN+U (U = 1.7 eV on Mn), in its magnetic order", "program": "dft", "known_error": "In our tests of HSE06 on 15 magnetic insulators, beside four in which it gave no value or didn't finish, the electronic permittivity was typically 6% from the measured one, and no crystal's mean error was much over 10%, except in two compounds of Eu, whose values were 20 and 51% too high."}, "notes": ["The indices and the reflectance, at normal incidence, hold well below the gap and above the vibrations, and the polarisability is by Clausius and Mossotti's relation. A single permittivity is a mean over directions, and the single index and the reflectance follow from the mean electronic permittivity. The principal indices are listed lowest first, and the birefringence is their spread.", "Tensors have x along a and y in the plane of a and b, and a Born tensor is that of the atom at its site's listed position, with a row for each direction of the field. An element's sites are numbered in the structure's order.", "The structure's stability wasn't tested in HSE06.", "The values leave out spin–orbit coupling.", "The remaining notes are on the crystal's structure and ground state.", "A real form can lie above another if it is made at high pressure or temperature. DFT can also misrank two forms, as r²SCAN puts rutile above anatase, and hcp Co above bcc.", "In our tests on oxides of divalent Mn or Ni, the gap in r²SCAN with a U was mostly too narrow, by up to 1.8 eV.", "r²SCAN+U can choose the wrong magnetic order, or give one to a crystal that really has none."], "caution": "Some of these results are doubtful; see the notes after them.", "structure": {"cell": {"a": 7.362, "b": 10.95, "c": 6.164}, "sites": [["Mn", "4c", 0, 0.0572, 0.25], ["Te", "8d", 0.1316, 0.3445, 0.0163], ["O", "4c", 0, 0.4347, 0.25], ["O", "8d", 0.1554, 0.0656, 0.5488], ["O", "8d", 0.1935, 0.2101, 0.1876]], "relaxed_in": "r²SCAN+U (U = 1.7 eV on Mn)", "starting_structure": "a measured one from the Crystallography Open Database"}, "values": {"electronic_permittivity": 4.11, "refractive_index": 2.03, "principal_refractive_indices": [2.0, 2.019, 2.064], "birefringence": 0.064, "reflectance_below_the_gap": 0.115, "electronic_polarisability_Å3_per_formula_unit": 15.1, "electronic_permittivity_tensor": [[4.08, 0, 0], [0, 4.0, 0], [0, 0, 4.26]], "born_charges_e": [{"site": "Mn", "mean": 2.63, "tensor": [[2.68, 0, 0.09], [0, 2.85, 0], [0.24, 0, 2.35]]}, {"site": "Te", "mean": 3.82, "tensor": [[3.71, -0.75, -1.53], [-0.41, 3.51, 0.39], [-1.34, 0.05, 4.25]]}, {"site": "O1", "mean": -2.45, "tensor": [[-2.12, 0, 2.27], [0, -1.96, 0], [1.02, 0, -3.29]]}, {"site": "O2", "mean": -1.84, "tensor": [[-2.31, -0.7, -0.01], [-1.05, -1.78, 0.35], [-0.54, 0.01, -1.43]]}, {"site": "O3", "mean": -2.07, "tensor": [[-1.68, 0.29, -0.47], [0.52, -2.18, 1.26], [-0.67, 0.95, -2.35]]}]}, "ground_state": {"method": "r²SCAN+U", "program": "dft", "energy_above_hull_meV_per_atom": 13, "magnetic_order": "antiferromagnetic"}, "notes_on_the_results": {"notes": ["The field's k-mesh was a little too coarse. So HSE06's response is corrected by half of the change that PBEsol+U shows from that mesh to a converged one, since HSE06's electronic permittivity changed by about that share in our tests. Uncorrected, the mean electronic permittivity is 4.09.", "The remaining notes are on the crystal's structure and ground state.", "Another structure of this formula, a measured one (COD 9009835) in space group P4_2/nbc, lies 10 meV per atom below the crystal."]}, "run_times": {"this_property": ["HSE06 single point (32 atoms, 12 k-points, spin-polarised): 2.2 min on 16 vCPUs (AMD EPYC).", "HSE06 DFPT permittivity and Born charges with their ground state (32 atoms, 12 k-points, spin-polarised): 29 min on 32 vCPUs (AMD EPYC).", "PBEsol+U single point, 2 runs (32 atoms, spin-polarised): 21 s (24 k-points) and 95 s (90 k-points) on 4 vCPUs.", "PBEsol+U single point with band energies, 2 runs (32 atoms, 90 k-points, spin-polarised): 36 s (bands at 10 k-points) and 43 s (bands at 77 k-points) on 16 vCPUs.", "PBEsol+U single point with band energies (32 atoms, 90 k-points, bands at 21 k-points, spin-polarised): 1.8 min on 4 vCPUs (Intel Xeon 6975P-C).", "PBEsol+U DFPT permittivity and Born charges with their ground state (32 atoms, 12 k-points, spin-polarised): 11 min on 4 vCPUs (AMD EPYC 9R45).", "PBEsol+U DFPT permittivity and Born charges with their ground state (32 atoms, 36 k-points, 144-point k-mesh for the field's response in a reduced basis, spin-polarised): 21 min on 16 vCPUs (Intel Xeon).", "Together these used 23 vCPU-hours."]}}